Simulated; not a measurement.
{"property": "hyperfine couplings of a paramagnetic defect, as ESR and ENDOR would see them", "host": "β-Si₃N₄", "formula": "Si3N4", "defect": "Zn on a site of Si", "symbol": "Zn_Si", "charge": 0, "spin_S": "1", "method": "Every coupling is calculated by DFT, and not measured, in the plane-wave PAW program VASP 6.6.1 (a patched build), with the tensors as in Szász, Hornos, Marsman and Gali (Phys. Rev. B 88, 075202). Each is under its method's name: the screened hybrid HSE06; DD-PBE0, an unscreened hybrid with a share of 1/ε∞ = 0.248 of exact exchange (with ε∞ from r²SCAN in our DFT code); the meta-GGA r²SCAN; or the GGA PBEsol. With less exact exchange a trapped carrier tends to spread further. The cell has 168 sites, on r²SCAN's lattice from our DFT code, with the Γ point alone, a cutoff of 400 eV and the PAW files N, Si_GW and Zn_GW. The starting structure and the spin came from an earlier search over sites, shapes and spins, in r²SCAN and HSE06 in our DFT code. HSE06 relaxed it at that spin, aiming at forces under 0.05 eV/Å. Each method was then made self-consistent at that one structure and spin, from HSE06's orbitals. The contact term includes VASP's perturbative term for the core's polarisation at N, which VASP finds with a GGA's potential in every method. It leaves out the frozen core's polarisation at Si and Zn. No zero-field splitting is given, since this method can't give one for spins on heavier atoms or on separate anions. The calculation is scalar-relativistic, with no spin–orbit coupling, and so has no g shift and no orbital term. It has no vibrations either. Nuclear spins, moments and abundances are from EasySpin's table, after Stone (IAEA INDC(NDS)-0658 and 0650). For Zn the quadrupole moment is from Stone's later table (INDC(NDS)-0833).", "lab_check": "For nuclei other than transition-metal guests' own, the method passed its check against 73 measured couplings of 45 centres: HSE06's median error in a coupling's size was 7%, with 65 within 30%. DD-PBE0's was 7%, r²SCAN's 10% and PBEsol's 19%. HSE06's median error in 16 measured quadrupole couplings' sizes was 8%, and 58 of 71 centres had the point group of their source's model. Signs weren't checked, and many of the measured values were read from abstracts or from others' tables. Another 8 measured centres have no finished calculation.", "known_error": "In tests in HSE06 on a few centres, the largest coupling of the atom with the most spin changed by up to 7% in a cell twice as large (5 centres, in SiC, AlN, Si₃N₄ and HfO₂), by up to 3% with a higher cutoff and finer grids (9 centres), and by under 1% when relaxed further (10). In the first two of those tests, weaker couplings changed by up to 11% and 6%. All of those were at the Γ point. For five more centres in smaller cells of InGaZnO₄, In₂O₃ and ZnO, three of them at a mean-value point, the higher cutoff and finer grids changed none by over 4%. In narrower gaps the spin reaches further, and the errors are larger: for Se⁺ in Si, in PBEsol, 512 sites on a mesh changed the nearest Si's coupling by about 20%, and a weaker one by over a factor of two. Each PAW file was tested on a few small radicals or free ions, against all-electron X2C in PySCF in the same functional, with the coupling's operator by our own code. Each isotope below has VASP's error in a for the worst test with s-like spin, and for the worst with pure p or d spin, whose a comes from polarisation alone, where there was such a test. Those errors are percentages of the all-electron HSE06 value, and a positive one lies on the side away from zero. With p or d spin, much of r²SCAN's and PBEsol's difference from HSE06 in a is this error in the core's treatment, so b and the atoms' spins compare the functionals more fairly. The field gradients weren't tested in that way. Quadrupole couplings of B, Zn, Ga, Ge and In may be somewhat off. Searching 47 defects again, with three times the random moves, found a state that was over 0.1 eV lower at 5 of their 154 stable charges (3%), all in oxides.", "definitions": "Couplings are for H = S·A·I, with the state's whole spin S, and include the sign of the isotope's magnetic moment. The isotropic part a is the contact term. The axial part b is half of the dipolar principal value of largest size, so an axial tensor has a + 2b along its axis and a − b across it. At g = 2, 28.0 MHz splits a line by 1 mT. Vzz is the electric field gradient's principal value of largest size, and η is |Vxx − Vyy|/|Vzz|. In the methods other than HSE06, b and Vzz are from the principal values whose axes lie nearest to HSE06's. An atom's spin is the net spin, in electrons, of all the space that is nearer to it than to any other atom, so a vacancy's is shared among its neighbours. The parts by angular momentum are those within its PAW sphere, which misses much of a diffuse orbital and can take in some of a neighbour's. Places are in Å from the defect's middle. They and the axes are in the Cartesian frame of the primitive cell below. A small v is a vacancy.", "notes": ["Another state, with S = 0, was relaxed too, and in HSE06 lies 0.18 eV above this one."], "structure_in_HSE06": {"in_words": "One Zn lies on a 4-fold site of Si, with 4 N at 1.89 to 1.99 Å.", "atoms_as_element_x_y_z_spin": ["Zn 0.00 0.00 0.00 0.02", "N -0.88 0.41 -1.62 0.04", "N -0.88 0.41 1.62 0.04", "N 1.83 0.68 0.00 0.74", "N 0.30 -1.96 0.00 0.70"]}, "spin_on_all_atoms_by_element": {"HSE06": {"N": 1.97, "Si": 0.0, "Zn": 0.02}, "DD-PBE0": {"N": 1.97, "Si": 0.0, "Zn": 0.02}, "r²SCAN": {"N": 1.98, "Si": -0.01, "Zn": 0.04}, "PBEsol": {"N": 1.94, "Si": 0.02, "Zn": 0.04}}, "isotopes": {"⁶⁷Zn": {"I": "5/2", "γ/2π_MHz/T": 2.669, "Q_barn": 0.122, "natural_abundance_percent": 4.1, "tests_on_radicals": {"with s-like spin": {"all_electron_a_in_HSE06_MHz": 577, "VASP's_error_percent": {"HSE06": -2, "r²SCAN": -1, "PBEsol": 0}}, "VASP's_error_in_b_in_HSE06_percent": 3}}, "¹⁴N": {"I": "1", "γ/2π_MHz/T": 3.078, "Q_barn": 0.02044, "natural_abundance_percent": 99.632, "tests_on_radicals": {"with s-like spin": {"all_electron_a_in_HSE06_MHz": 127, "VASP's_error_percent": {"HSE06": 2, "r²SCAN": 13, "PBEsol": 5}}, "with pure p spin": {"all_electron_a_in_HSE06_MHz": 26.2, "VASP's_error_percent": {"HSE06": 6, "r²SCAN": 67, "PBEsol": 22}}, "VASP's_error_in_b_in_HSE06_percent": 3}}, "²⁹Si": {"I": "1/2", "γ/2π_MHz/T": -8.465, "natural_abundance_percent": 4.6832, "tests_on_radicals": {"with s-like spin": {"all_electron_a_in_HSE06_MHz": -416, "VASP's_error_percent": {"HSE06": 1, "r²SCAN": -5, "PBEsol": 2}}, "with pure p spin": {"all_electron_a_in_HSE06_MHz": -145, "VASP's_error_percent": {"HSE06": 3, "r²SCAN": -15, "PBEsol": 8}}, "VASP's_error_in_b_in_HSE06_percent": -1}}}, "about_the_shells": "No symmetry was imposed on the runs. The approximate point group has those of the crystal's operations that keep the nearby atoms within 0.07 Å (0.2 Å in a flexible network, if its bonds match), and the main spins and their couplings within 15%, in HSE06 or on a mesh if one was run. Spins and tensors are averaged over it, since the supercell and its k-point often have less symmetry than the defect. Where they split like nuclei by more than that, the group found is too low. A shell is the nuclei of one element that lie about as far from the defect's middle and whose principal values match within about 5% of the largest, by symmetry or by chance. Its values are their mean, and its place, neighbours and axis are those of one of them. Only the defect's own atoms, those with the most spin and the most strongly coupled are given, and none that lies nearly as close to the defect's image in the next cell. The values are for one frozen structure, whose spin can be gathered on fewer atoms than ESR finds. A real centre that hops or tunnels between like distortions shows their average, and one on another of the host's sites may differ.", "approximate_point_group": "Cs", "shells": [{"nucleus": "⁶⁷Zn", "count": 1, "role": "the defect's own", "place_Å": "0.00 0.00 0.00", "from_the_nearest_atom_with_the_most_spin_Å": 1.95, "neighbours": "4 N at 1.89 to 1.99 Å", "spin_on_each_atom": {"HSE06": 0.024, "DD-PBE0": 0.024, "r²SCAN": 0.037, "PBEsol": 0.042}, "spin_in_its_sphere_in_HSE06": {"s": -0.009, "p": -0.011, "d": 0.044}, "isotropic_a_MHz": {"HSE06": -17.6, "DD-PBE0": -17.6, "r²SCAN": -17.5, "PBEsol": -11.4}, "axial_b_MHz": {"HSE06": -0.81, "DD-PBE0": -0.82, "r²SCAN": -0.86, "PBEsol": -0.7}, "principal_values_in_HSE06_MHz": [-19.2, -17.6, -16.0], "quadrupole_coupling_eQVzz/h_MHz": {"HSE06": 15.5, "DD-PBE0": 15.6, "r²SCAN": 12.7, "PBEsol": 9.62}, "η_in_HSE06": 0.97}, {"nucleus": "¹⁴N", "count": 1, "role": "the one with the most spin in HSE06", "place_Å": "1.83 0.68 0.00", "neighbours": "2 Si at 1.74 to 1.75 Å and 1 Zn at 1.95 Å", "spin_on_each_atom": {"HSE06": 0.737, "DD-PBE0": 0.739, "r²SCAN": 0.679, "PBEsol": 0.554}, "spin_in_its_sphere_in_HSE06": {"s": 0.019, "p": 0.492}, "isotropic_a_MHz": {"HSE06": 13.6, "DD-PBE0": 13.3, "r²SCAN": 23.1, "PBEsol": 7.82}, "core's_part_of_a_in_HSE06_MHz": -18.0, "axial_b_MHz": {"HSE06": 17.8, "DD-PBE0": 17.9, "r²SCAN": 16.9, "PBEsol": 13.4}, "principal_values_in_HSE06_MHz": [49.3, -4.68, -3.81], "axis_of_b_in_HSE06": "0.00 0.00 1.00", "quadrupole_coupling_eQVzz/h_MHz": {"HSE06": 4.34, "DD-PBE0": 4.37, "r²SCAN": 3.88, "PBEsol": 2.86}, "η_in_HSE06": 0.49}, {"nucleus": "¹⁴N", "count": 1, "place_Å": "0.30 -1.96 0.00", "from_the_nearest_atom_with_the_most_spin_Å": 3.05, "neighbours": "2 Si at 1.73 Å and 1 Zn at 1.99 Å", "spin_on_each_atom": {"HSE06": 0.703, "DD-PBE0": 0.709, "r²SCAN": 0.545, "PBEsol": 0.398}, "spin_in_its_sphere_in_HSE06": {"s": 0.017, "p": 0.463}, "isotropic_a_MHz": {"HSE06": 11.6, "DD-PBE0": 11.4, "r²SCAN": 16.9, "PBEsol": 4.87}, "core's_part_of_a_in_HSE06_MHz": -16.9, "axial_b_MHz": {"HSE06": 17.0, "DD-PBE0": 17.1, "r²SCAN": 13.5, "PBEsol": 9.49}, "principal_values_in_HSE06_MHz": [45.6, -5.6, -5.22], "axis_of_b_in_HSE06": "0.99 -0.16 0.00", "quadrupole_coupling_eQVzz/h_MHz": {"HSE06": 4.22, "DD-PBE0": 4.27, "r²SCAN": 2.94, "PBEsol": 1.65}, "η_in_HSE06": 0.52}, {"nucleus": "²⁹Si", "count": 2, "place_Å": "1.89 2.42 0.00", "from_the_nearest_atom_with_the_most_spin_Å": 1.75, "neighbours": "4 N at 1.72 to 1.75 Å", "spin_on_each_atom": {"HSE06": 0.003, "DD-PBE0": 0.003, "r²SCAN": 0.001, "PBEsol": 0.005}, "spin_in_its_sphere_in_HSE06": {"s": -0.003, "p": -0.007, "d": 0.007}, "isotropic_a_MHz": {"HSE06": 14.5, "DD-PBE0": 14.5, "r²SCAN": 14.2, "PBEsol": 10.5}, "axial_b_MHz": {"HSE06": 0.11, "DD-PBE0": 0.11, "r²SCAN": 0.14, "PBEsol": 0.15}, "principal_values_in_HSE06_MHz": [14.7, 14.5, 14.3], "axis_of_b_in_HSE06": "0.46 0.89 0.00"}, {"nucleus": "²⁹Si", "count": 2, "place_Å": "0.28 -2.81 -1.51", "from_the_nearest_atom_with_the_most_spin_Å": 4.1, "neighbours": "4 N at 1.72 to 1.73 Å", "spin_on_each_atom": {"HSE06": -0.002, "DD-PBE0": -0.002, "r²SCAN": -0.004, "PBEsol": 0.0}, "spin_in_its_sphere_in_HSE06": {"s": -0.003, "p": -0.008, "d": 0.005}, "isotropic_a_MHz": {"HSE06": 13.6, "DD-PBE0": 13.6, "r²SCAN": 11.4, "PBEsol": 7.44}, "axial_b_MHz": {"HSE06": 0.18, "DD-PBE0": 0.18, "r²SCAN": 0.16, "PBEsol": 0.11}, "principal_values_in_HSE06_MHz": [14.0, 13.6, 13.3]}, {"nucleus": "¹⁴N", "count": 2, "place_Å": "1.64 0.61 2.84", "from_the_nearest_atom_with_the_most_spin_Å": 2.84, "neighbours": "3 Si at 1.73 to 1.76 Å", "spin_on_each_atom": {"HSE06": 0.074, "DD-PBE0": 0.073, "r²SCAN": 0.083, "PBEsol": 0.094}, "spin_in_its_sphere_in_HSE06": {"s": 0.003, "p": 0.055}, "isotropic_a_MHz": {"HSE06": 2.59, "DD-PBE0": 2.55, "r²SCAN": 3.4, "PBEsol": 1.87}, "core's_part_of_a_in_HSE06_MHz": -2.08, "axial_b_MHz": {"HSE06": 2.18, "DD-PBE0": 2.15, "r²SCAN": 2.41, "PBEsol": 2.51}, "principal_values_in_HSE06_MHz": [6.94, 0.44, 0.39], "axis_of_b_in_HSE06": "0.00 0.00 1.00", "quadrupole_coupling_eQVzz/h_MHz": {"HSE06": -1.61, "DD-PBE0": -1.62, "r²SCAN": -1.53, "PBEsol": -1.36}, "η_in_HSE06": 0.04}, {"nucleus": "¹⁴N", "count": 2, "place_Å": "-0.88 0.41 1.62", "from_the_nearest_atom_with_the_most_spin_Å": 3.17, "neighbours": "2 Si at 1.66 to 1.67 Å and 1 Zn at 1.89 Å", "spin_on_each_atom": {"HSE06": 0.045, "DD-PBE0": 0.044, "r²SCAN": 0.068, "PBEsol": 0.076}, "spin_in_its_sphere_in_HSE06": {"s": 0.002, "p": 0.033}, "isotropic_a_MHz": {"HSE06": 1.61, "DD-PBE0": 1.6, "r²SCAN": 2.55, "PBEsol": 1.4}, "core's_part_of_a_in_HSE06_MHz": -1.21, "axial_b_MHz": {"HSE06": 1.02, "DD-PBE0": 1.0, "r²SCAN": 1.44, "PBEsol": 1.38}, "principal_values_in_HSE06_MHz": [3.64, 0.9, 0.28], "axis_of_b_in_HSE06": "-0.07 0.74 0.66", "quadrupole_coupling_eQVzz/h_MHz": {"HSE06": -1.53, "DD-PBE0": -1.53, "r²SCAN": -1.38, "PBEsol": -1.28}, "η_in_HSE06": 0.14}, {"nucleus": "²⁹Si", "count": 2, "place_Å": "0.02 -0.08 2.92", "from_the_nearest_atom_with_the_most_spin_Å": 3.52, "neighbours": "4 N at 1.66 to 1.76 Å", "spin_on_each_atom": {"HSE06": 0.001, "DD-PBE0": 0.001, "r²SCAN": 0.001, "PBEsol": 0.003}, "spin_in_its_sphere_in_HSE06": {"s": -0.001, "p": -0.001, "d": 0.002}, "isotropic_a_MHz": {"HSE06": 3.02, "DD-PBE0": 3.0, "r²SCAN": 3.86, "PBEsol": 3.21}, "axial_b_MHz": {"HSE06": -0.21, "DD-PBE0": -0.21, "r²SCAN": -0.19, "PBEsol": -0.14}, "principal_values_in_HSE06_MHz": [3.32, 3.15, 2.6], "axis_of_b_in_HSE06": "-0.49 0.17 0.85"}], "agreement_between_methods": {"about": "Each is against HSE06. The overlap is 1 − Σ|s − s′|/Σ(|s| + |s′|) over all atoms, and is 1 where their spins are the same. The counts and the mean are over the shells above that have a principal value of 5 MHz or more in HSE06, and the mean is of the changes' sizes, in the principal value whose axis lies nearest to that of HSE06's largest. DD-PBE0 has nearly HSE06's share of exact exchange in this host, so their agreement is little test.", "DD-PBE0": {"overlap_of_the_atoms'_spins": 1.0, "shells_with_the_same_sign_of_a": "6 of 6", "same_strongest_shell": true, "mean_change_in_the_largest_principal_value_percent": 0}, "r²SCAN": {"overlap_of_the_atoms'_spins": 0.89, "shells_with_the_same_sign_of_a": "6 of 6", "same_strongest_shell": true, "mean_change_in_the_largest_principal_value_percent": 9}, "PBEsol": {"overlap_of_the_atoms'_spins": 0.76, "shells_with_the_same_sign_of_a": "6 of 6", "same_strongest_shell": true, "mean_change_in_the_largest_principal_value_percent": 31}}, "host_crystal": {"space_group": "P6_3/m", "primitive_cell_Å": ["0.0000 0.0000 -2.9061", "3.8027 -6.5865 0.0000", "-7.6055 0.0000 0.0000"], "supercell_matrix": [[0, 2, 1], [0, 1, -1], [-4, -1, 0]], "nearest_image_Å": 13.2}, "run_times": ["a rough start in PBEsol or PBEsol+U, an HSE06 relaxation, and the couplings in HSE06 and then in the three other methods, in VASP (168 atoms): 3,850 s on 16 vCPUs (AMD EPYC).", "a rough start in PBEsol or PBEsol+U and an HSE06 relaxation of the other state, in VASP (168 atoms): 860 s on 16 vCPUs (AMD EPYC)."]}